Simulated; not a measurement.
{"formula": "CaZrP", "space_group": "P4/nmm", "property": "electric field gradients and quadrupole couplings", "method": {"name": "r²SCAN", "program": "dft", "known_error": "In our tests on 74 crystals, 83 quadrupole couplings of various elements lay typically 10% from the measured ones, and within 25% four times in five, though small ones can be far off."}, "notes": ["The gradients are for atoms at rest. Vzz is the tensor's principal value of largest size. A coupling is the size of eQVzz/h, for the isotope's tabulated quadrupole moment Q (Stone, IAEA, INDC(NDS)-0833, 2021)."], "caution": "Some of these results are doubtful; see the notes after them.", "values": {"sites": {"Ca": {"Vzz_1e21_V_per_m2": -2.57, "asymmetry": 0.0, "Vzz_axis": "along c (towards a neighbouring P)", "isotope": "43Ca", "quadrupole_coupling_size_MHz": 2.53, "highest_NQR_line_MHz": 0.543}, "Zr": {"Vzz_1e21_V_per_m2": 1.68, "asymmetry": 0.0, "isotope": "91Zr", "quadrupole_coupling_size_MHz": 7.14, "highest_NQR_line_MHz": 2.14}, "P": {"Vzz_1e21_V_per_m2": -0.16, "asymmetry": 0.0}}}, "structure": {"origin_choice": 2, "cell": {"a": 4.137, "c": 7.745}, "sites": [["Ca", "2c", 0.25, 0.25, 0.3521], ["Zr", "2a", 0.75, 0.25, 0], ["P", "2c", 0.25, 0.25, 0.7496]], "relaxed_in": "r²SCAN", "starting_structure": "a calculated one from the Alexandria database"}, "ground_state": {"method": "r²SCAN", "program": "dft", "energy_above_hull_meV_per_atom": 97, "magnetic_order": "none"}, "notes_on_the_results": {"notes": ["At Zr and P, a coarser mesh of k-points may change the gradient by up to a quarter, or by 0.04 × 10²¹ V/m² where it is small."]}, "run_times": {"this_property": ["r²SCAN single point with electric field gradients (6 atoms, 3,072 k-points): 6 s on 16 vCPUs (AMD EPYC).", "r²SCAN single point with electric field gradients (6 atoms, 1,440 k-points): 16 s on 4 vCPUs (Intel Xeon).", "Together these used 2.7 vCPU-minutes."]}}